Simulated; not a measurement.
{"formula": "C5H2F4N2", "space_group": "P2_1/c", "property": "spin–orbit splittings at the band edges", "method": {"name": "r²SCAN with spin–orbit coupling", "program": "dft", "known_error": "In our tests on 11 semiconductors with no atom heavier than tellurium, r²SCAN's split-off energies were typically 5% under the measured ones (in Carrier and Wei, arXiv:cond-mat/0403409), while its gaps are usually too narrow, and its spin splittings have had only one test against measurement (Sakano et al., arXiv:1205.3005)."}, "notes": ["The bands, and so the gap, were made self-consistent with spin–orbit coupling, with no atom moved.", "The crystal has an inversion, which with time reversal keeps every level twofold, so no band's spins are split.", "Coordinates of k are in the reciprocal axes of the conventional cell.", "The remaining notes are on the crystal's structure and ground state.", "In a crystal of molecules, the gap in r²SCAN+rVV10 was typically 35 to 45% narrower than by G₀W₀ in our tests."], "values": {"r²SCAN_gap_without_the_coupling_eV": 4.09, "r²SCAN_gap_with_the_coupling_eV": 4.09, "valence_top_at": "near k = (0, 0.42, 0)", "conduction_bottom_at": "Γ", "valence_spin_splitting_meV": 0, "valence_spin_splitting_coefficient_α_eV_Å": 0, "conduction_spin_splitting_meV": 0, "conduction_spin_splitting_coefficient_α_eV_Å": 0}, "structure": {"cell": {"a": 5.94, "b": 13.038, "c": 7.101, "beta": 97.33}, "sites": [["C", "4e", 0.0379, 0.0886, 0.2068], ["C", "4e", 0.0804, 0.1912, 0.1873], ["C", "4e", 0.158, 0.5568, 0.2173], ["C", "4e", 0.2354, 0.7372, 0.1914], ["C", "4e", 0.2945, 0.637, 0.165], ["H", "4e", 0.1026, 0.0991, 0.7268], ["H", "4e", 0.3561, 0.0617, 0.6499], ["N", "4e", 0.0516, 0.7345, 0.7637], ["N", "4e", 0.2078, 0.042, 0.6942], ["F", "4e", 0.1801, 0.0167, 0.1559], ["F", "4e", 0.2656, 0.2205, 0.113], ["F", "4e", 0.3669, 0.6881, 0.6382], ["F", "4e", 0.4805, 0.6136, 0.0833]], "relaxed_in": "r²SCAN+rVV10", "starting_structure": "a measured one from the Crystallography Open Database"}, "ground_state": {"method": "r²SCAN+rVV10", "program": "dft", "energy_above_hull_meV_per_atom": 248, "magnetic_order": "none"}, "notes_on_the_results": {"notes": ["Without the coupling, neither edge is a threefold level that lies clear of the other bands, so no split-off energy is given.", "The remaining notes are on the crystal's structure and ground state.", "Its volume ends 10% smaller than in the measured structure from which it began. The calculation leaves out thermal and zero-point expansion."]}, "run_times": {"this_property": ["r²SCAN single point, 2 runs (52 atoms): 5 s (18 k-points) and 13 s (80 k-points) on 16 vCPUs (AMD EPYC).", "r²SCAN single point with band energies, 3 runs (52 atoms, 18 k-points): from 6 s (bands at 10 k-points) to 39 s (bands at 78 k-points) on 16 vCPUs, summing to 62 s.", "r²SCAN+SOC single point with band energies (52 atoms, 18 k-points, with a search for the band edges over many further k-points): 26 s on 16 vCPUs (AMD EPYC).", "Together these used 28 vCPU-minutes."]}}